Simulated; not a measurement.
{"formula": "Hf4CS5", "space_group": "C2/m", "property": "Bader charges", "method": {"name": "r²SCAN, with Bader's analysis of the density", "program": "our DFT code", "known_error": "In our tests on over 100 crystals, our DFT code's and VASP's mean charges of an element differed by 0.01 e in the median, and by about 0.3 e at most, in perchlorates, where our DFT code's match a calculation with all the electrons."}, "notes": ["Sites are numbered by element in the order of the structure's list, and are given only where an element's atoms differ by 0.05 e or more.", "A Bader charge is not an oxidation state: in a salt it's usually smaller, and in an alloy it also counts how the atoms share the space.", "Our own script averages the atoms' charges, and gives any maximum of the density on a bond between two like atoms of a non-metal or metalloid to those atoms.", "Electrons between the atoms, as in an electride, count as an atom's unless the density has a maximum there.", "The values leave out spin–orbit coupling."], "values": {"mean_charges_e": {"Hf": 2.06, "C": -2.28, "S": -1.19}, "charges_of_unlike_sites_e": {"Hf1": 2.08, "Hf2": 2.03, "S1": -1.25, "S2": -1.24, "S3": -1.12}, "mean_basin_volumes_Å3": {"Hf": 12.2, "C": 15.7, "S": 24.7}}, "structure": {"cell": {"a": 15.496, "b": 3.505, "c": 7.095, "beta": 102.69}, "sites": [["Hf", "4i", 0.1531, 0, 0.0795], ["Hf", "4i", 0.4997, 0, 0.2269], ["C", "2a", 0, 0, 0], ["S", "2c", 0, 0, 0.5], ["S", "4i", 0.3305, 0, 0.1732], ["S", "4i", 0.3356, 0, 0.6665]], "relaxed_in": "r²SCAN", "starting_structure": "a calculated one from the Alexandria database"}, "ground_state": {"method": "r²SCAN", "program": "our DFT code", "energy_above_hull_meV_per_atom": 41, "magnetic_order": "none"}, "run_times": {"this_property": ["Our DFT code, r²SCAN single point with Bader charges (10 atoms, 576 k-points): 17 s on 16 vCPUs (AMD EPYC)."]}}